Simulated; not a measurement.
{"property": "core-level binding energies and their shifts (XPS)", "surface": "α-cristobalite SiO₂(101) with 4.9 single silanols per nm²", "species": "What this step leaves on the surface.", "step": "Ligand swap with a co-reactant, on α-cristobalite SiO₂(101) with 4.9 single silanols per nm²: first Sb(OEt)₃ binds at O–H and loses OEt as EtOH; and in this step Se(SiMe₃)₂ binds to the grafted group, whose OEt leaves with one SiMe₃", "equation": "O–Sb(OEt)₂* + Se(SiMe₃)₂ → O–Sb(OEt)(Se(SiMe₃))* + SiMe₃(OEt)", "notation": "A star marks what is bound to the surface. The atoms before a grafted atom count the surface's hydrogens that its ligands have taken, and it may be bonded to more. OEt is ethoxo and SiMe₃ is trimethylsilyl.", "molecules": ["Sb(OEt)₃, triethoxoantimony", "Se(SiMe₃)₂, bis(trimethylsilyl)selenium"], "structure_from": "r²SCAN+rVV10 in our DFT code relaxed it, after a search with a learned potential. In that functional the step's energy is -0.75 eV, where a negative one is downhill. That doesn't show that the step occurs, and the product may have lower forms.", "series": ["Core levels after a step on α-cristobalite SiO₂(101) with 4.9 single silanols per nm²: first M(OEt)₃ binds at O–H and loses OEt as EtOH; and in this step Se(SiMe₃)₂ binds to the grafted group, whose OEt leaves with one SiMe₃, changing the central atom M", "Core levels after a step on α-cristobalite SiO₂(101) with 4.9 single silanols per nm²: first SbL₃ binds at O–H and loses L as HL; and in this step Se(SiMe₃)₂ binds to the grafted group, whose L leaves with one SiMe₃, changing the ligand L", "Core levels after a step on α-cristobalite SiO₂(101) with 4.9 single silanols per nm²: first Sb(OEt)₃ binds at O–H and loses OEt as EtOH; and in this step a molecule binds to the grafted group, whose OEt leaves with one SiMe₃, changing the molecule"], "slab": "The slab was cut from the bulk crystal, with two sheets of tetrahedra. Its lowest layers are held at the bulk's places, and their cut bonds are capped with H. Its top was annealed with the learned potential PET-MAD-S 1.6, and r²SCAN+rVV10 then chose among several forms. Here its cell has 65 O, 33 Si, 29 H, Sb, 5 C and Se in all, on 1.63 nm², which makes 0.61 of the added species per nm².", "definition": "A binding energy is the energy that takes one electron out of that atom's core shell, with the other electrons relaxed and the nuclei held, as in the main line of an X-ray photoelectron spectrum (XPS). It counts from the clean face's vacuum level, with the substrate's own lines held where they are on the clean face, as spectra are aligned in practice. A measured spectrum counts from the sample's Fermi level, and so lies several eV lower, so it's the distances between the lines here, the substrate's included, that compare with one. A shift is this line less the other, so that a positive one is a higher binding energy. Its initial-state part is the change in the depth of the shell's Kohn–Sham level without a hole, and its final-state part is the rest, which is negative where the hole is better screened. Satellites, multiplets and vibrations are left out.", "method": "Plane-wave PAW DFT in VASP 6.6.1, in r²SCAN, HSE06 and PBEsol, all on that one structure, with a cutoff of 450 eV, real-space projectors, Gaussian smearing of 0.05 eV, the Γ point, and the Coulomb kernel cut off across the vacuum. The PAW files are O, Si_GW, H, Sb_d_GW, C and Se_GW. Each energy is the difference of two self-consistent total energies, with and without the hole (ΔSCF). The hole is spherical and has no spin, and the rest of the core is frozen. The runs have no spin. The electron leaves the slab. Our own classical correction turns the thin slab, with a hole in every cell, into a thick solid with one hole. It treats the hole as a charge in a layered dielectric (after Komsa and Pasquarello, Phys. Rev. Lett. 110, 095505, 2013), whose permittivity is the slab's own answer to a field in r²SCAN. With a hole the bands' fillings are held, with few or no empty bands, so VASP's warnings of too few bands and of their order are expected. The energy is minimised until a step gains under 3 meV, or for at most 16 steps (twice, if those still gain over 30), in PBEsol from the ground state's orbitals, and then in each other functional from the last one's. That aims at the state which grows out of the ground state, though where the hole pulls an empty level down, electrons can drift into it. Charges are Bader's, from critic2, and count the hole's own. They're only a rough guide to a shift, since a hole makes its atom's basin swell, and the border between two atoms of one element moves easily. So a species' gain of Bader electrons overstates what the hole draws from the slab, most of all where its atom is bonded to the surface. A bond here is a distance within about 0.4 Å of the sum of two covalent radii. For H that is 0.3 Å, so a line's fragment may be named without an H that bridges to the surface.", "scale": "The calculation gives only differences, so each functional is made to match one measured line of each element, which no shift depends on: Sb 3d5/2 at 528.2 eV from the Fermi level in antimony (as given by the X-Ray Data Booklet), with HSE06 made to match r²SCAN on SbH3 gas instead; Si 2p3/2 at 107.1 eV in SiH4 gas (our estimate from the 107.3 eV that Ozaki et al., 2016 give for Si 2p, which we take for the doublet's centre); Se 3d5/2 at 53.1 eV from the Fermi level in 2H-NbSe₂ (as given by Merentsov et al., 2023), with HSE06 made to match r²SCAN on H2Se gas instead; O 1s at 539.9 eV in H2O gas (as given by Ozaki et al., 2016); C 1s at 290.84 eV in CH4 gas (as given by Wang and Chong, 2025). ", "known_errors": "Our lab check was on OH, water and small molecules on oxides, half of them on TiO₂. r²SCAN missed 14 measured shifts between two lines of one element in one sample by 0.30 eV on average, or 11% of their mean size (HSE06 by 0.31 eV and PBEsol by 0.29 eV), and by 1.1 at most, and had the right sign in 14 of the 14 of 0.2 eV or more. It missed 4 distances between lines of unlike elements by 0.34 eV on average, or 0.16% (HSE06 by 0.26 eV and PBEsol by 0.53 eV), and by 0.5 at most. That met our own marks. It had no case like this one, with such a species on this sort of substrate, so these values' errors may be larger. The scale of Sb and Se is set in a metallic crystal, and carries over to other materials less well. On such scales r²SCAN's binding energies of gases were off from measurements by -0.1 to +0.1 eV for Sn, -1.2 to -0.3 eV for Ti, -1.1 to -0.3 eV for Cr, +0.3 to +0.4 eV for Fe and +0.2 to +0.9 eV for Co (at most 0.3%), and no other element was tested. A distance between such a line and another element's has that error too, and shifts between like compounds should be surer. On the molecules by which we chose the PAW files, r²SCAN's shifts differed on average from those of all-electron PySCF, whose whole core relaxes, by 0.01 eV for Sb (0%; 3 molecules; 0.03 eV in the final-state part alone), 0.18 eV for Si (7%; 6 molecules; 0.11 eV in the final-state part alone), 0.03 eV for Se (2%; 2 molecules; 0.03 eV in the final-state part alone), 0.03 eV for O (2%; 8 molecules; 0.05 eV in the final-state part alone) and 0.05 eV for C (1%; 10 molecules; 0.03 eV in the final-state part alone). In tests on a few insulators and semiconductors, a line moved by 0.03 eV on average and 0.16 at most with the holes twice as far apart, at the same coverage (21 holes, in PBEsol); by 0.03 eV on average and 0.10 at most with a thicker slab (9 holes, in PBEsol); by 0.01 eV on average and 0.08 at most with a finer k-mesh (15 holes, in PBEsol); by 0.03 eV on average and 0.13 at most with a cutoff of 600 eV and exact projectors (9 holes, in r²SCAN). Between our thin slabs of one compound, the distance of the substrate's own lines from each other varies by up to about 0.4 eV (0.7 in SrTiO₃). No shift of a surface species from a free molecule was checked against measurements, and such a one also has the error of the face's vacuum level. The lines are for this coverage, and include the field of the species in the other cells. In three PBEsol tests outside metals, a quarter of the coverage moved a line by 0.14 to 0.37 eV, or 14 to 27% of the species' change to the vacuum level. A line also depends on its structure: bonds 0.02 Å shorter moved one molecule's Hf 4f by 0.22 eV.", "substrate": {"about": "Its own lines are of a hole on one atom near the clean slab's middle, which is only 4 Å under its outermost atoms, moved by their initial-state shifts to the mean of that element's atoms there.", "binding_energy_eV": {"Si 2p3/2": {"r²SCAN": 108.64, "HSE06": 108.69, "PBEsol": 108.4}, "O 1s": {"r²SCAN": 537.97, "HSE06": 537.95, "PBEsol": 537.94}}, "electronic_permittivity_in_the_slab's_middle_in_r²SCAN": 2.2, "change_of_the_vacuum_level_from_the_clean_face's_in_r²SCAN_eV": -0.45}, "lines": [{"line": "Sb 3d5/2", "atom": "Sb1", "which_is": "Sb in C5H14OSbSeSi, bonded to O and Se, and to O of the surface", "atoms_like_it_with_itself": 1, "bond_lengths_ang": {"O": [1.98], "Se": [2.54], "surface O": [1.95]}, "height_over_the_clean_face's_outermost_heavy_atom_ang": 1.4, "doubt": "Its energy was slow to settle, probably as electrons drifted into a level that the hole pulls down. So every functional's value may include some or all of that transfer, and a measured line may be split, or lie higher. ", "binding_energy_eV": {"r²SCAN": 535.87, "HSE06": 535.99, "PBEsol": 535.77}, "shifts": [{"from": "free Sb(OEt)3's Sb bonded to 3 O", "eV": {"r²SCAN": -0.02, "HSE06": -0.04, "PBEsol": -0.05}, "initial-state_part_in_r²SCAN_eV": 0.95, "final-state_part_in_r²SCAN_eV": -0.97}], "in_r²SCAN": {"bader_charge_without_and_with_the_hole_e": [1.63, 1.83], "species'_gain_of_bader_electrons_with_the_hole": 0.21, "correction_for_the_hole's_images_already_included_eV": 2.22}}, {"line": "Si 2p3/2", "atom": "Si2", "which_is": "Si in C5H14OSbSeSi, bonded to 3 C and Se", "atoms_like_it_with_itself": 1, "bond_lengths_ang": {"C": [1.86, 1.87, 1.87], "Se": [2.31]}, "height_over_the_clean_face's_outermost_heavy_atom_ang": 2.7, "doubt": "Its energy was slow to settle, probably as electrons drifted into a level that the hole pulls down. So every functional's value may include some or all of that transfer, and a measured line may be split, or lie higher. ", "binding_energy_eV": {"r²SCAN": 106.05, "HSE06": 106.09, "PBEsol": 106.05}, "shifts": [{"from": "the substrate's own line", "eV": {"r²SCAN": -2.59, "HSE06": -2.6, "PBEsol": -2.35}, "initial-state_part_in_r²SCAN_eV": -1.8, "final-state_part_in_r²SCAN_eV": -0.79}, {"from": "free Se(SiMe3)2's Si bonded to 3 C and Se", "eV": {"r²SCAN": 0.02, "HSE06": 0.02, "PBEsol": 0.01}, "initial-state_part_in_r²SCAN_eV": 0.55, "final-state_part_in_r²SCAN_eV": -0.53}], "in_r²SCAN": {"bader_charge_without_and_with_the_hole_e": [2.67, 1.54], "species'_gain_of_bader_electrons_with_the_hole": 0.08, "correction_for_the_hole's_images_already_included_eV": 2.31}}, {"line": "Se 3d5/2", "atom": "Se3", "which_is": "Se in C5H14OSbSeSi, bonded to Si and Sb", "atoms_like_it_with_itself": 1, "bond_lengths_ang": {"Si": [2.31], "Sb": [2.54]}, "height_over_the_clean_face's_outermost_heavy_atom_ang": 2.6, "doubt": "Its energy was slow to settle, probably as electrons drifted into a level that the hole pulls down. So every functional's value may include some or all of that transfer, and a measured line may be split, or lie higher. ", "binding_energy_eV": {"r²SCAN": 59.86, "HSE06": 59.9, "PBEsol": 59.67}, "shifts": [{"from": "free Se(SiMe3)2's Se bonded to 2 Si", "eV": {"r²SCAN": -0.02, "HSE06": 0.0, "PBEsol": -0.01}, "initial-state_part_in_r²SCAN_eV": 0.83, "final-state_part_in_r²SCAN_eV": -0.85}], "in_r²SCAN": {"bader_charge_without_and_with_the_hole_e": [-0.95, -0.53], "species'_gain_of_bader_electrons_with_the_hole": 0.12, "correction_for_the_hole's_images_already_included_eV": 2.26}}, {"line": "O 1s", "atom": "O4", "which_is": "O in C5H14OSbSeSi, bonded to C and Sb", "atoms_like_it_with_itself": 1, "bond_lengths_ang": {"C": [1.44], "Sb": [1.98]}, "hydrogen_bonds": ["accepted from O, 1.66 Å from the H"], "height_over_the_clean_face's_outermost_heavy_atom_ang": 1.3, "doubt": "Its energy was slow to settle, probably as electrons drifted into a level that the hole pulls down. So every functional's value may include some or all of that transfer, and a measured line may be split, or lie higher. ", "binding_energy_eV": {"r²SCAN": 537.15, "HSE06": 537.11, "PBEsol": 537.29}, "shifts": [{"from": "the substrate's own line", "eV": {"r²SCAN": -0.82, "HSE06": -0.84, "PBEsol": -0.65}, "initial-state_part_in_r²SCAN_eV": 0.02, "final-state_part_in_r²SCAN_eV": -0.84}, {"from": "free Sb(OEt)3's O bonded to C and Sb", "eV": {"r²SCAN": 0.19, "HSE06": 0.17, "PBEsol": 0.19}, "initial-state_part_in_r²SCAN_eV": 0.98, "final-state_part_in_r²SCAN_eV": -0.79}], "in_r²SCAN": {"bader_charge_without_and_with_the_hole_e": [-1.18, -0.71], "species'_gain_of_bader_electrons_with_the_hole": 0.14, "correction_for_the_hole's_images_already_included_eV": 2.22}}, {"line": "C 1s", "atom": "C5", "which_is": "C in C5H14OSbSeSi, bonded to 3 H and Si", "atoms_like_it_with_itself": 3, "bond_lengths_ang": {"H": [1.09, 1.09, 1.09], "Si": [1.87]}, "height_over_the_clean_face's_outermost_heavy_atom_ang": 4.2, "doubt": "Its energy was slow to settle, probably as electrons drifted into a level that the hole pulls down. So every functional's value may include some or all of that transfer, and a measured line may be split, or lie higher. ", "binding_energy_eV": {"r²SCAN": 289.79, "HSE06": 289.83, "PBEsol": 289.84}, "shifts": [{"from": "free Se(SiMe3)2's C bonded to 3 H and Si", "eV": {"r²SCAN": 0.02, "HSE06": 0.04, "PBEsol": 0.02}, "initial-state_part_in_r²SCAN_eV": 0.5, "final-state_part_in_r²SCAN_eV": -0.48}], "in_r²SCAN": {"bader_charge_without_and_with_the_hole_e": [-0.73, -1.39], "species'_gain_of_bader_electrons_with_the_hole": 0.08, "range_of_the_like_atoms'_initial-state_shifts_from_this_one_eV": [-0.09, 0.0], "correction_for_the_hole's_images_already_included_eV": 2.43}}, {"line": "C 1s", "atom": "C6", "which_is": "C in C5H14OSbSeSi, bonded to 2 H, O and C", "atoms_like_it_with_itself": 1, "bond_lengths_ang": {"H": [1.1, 1.1], "O": [1.44], "C": [1.51]}, "height_over_the_clean_face's_outermost_heavy_atom_ang": 2.1, "doubt": "Its energy was slow to settle, probably as electrons drifted into a level that the hole pulls down. So every functional's value may include some or all of that transfer, and a measured line may be split, or lie higher. ", "binding_energy_eV": {"r²SCAN": 291.92, "HSE06": 291.95, "PBEsol": 291.85}, "shifts": [{"from": "free Sb(OEt)3's C bonded to 2 H, O and C", "eV": {"r²SCAN": 0.13, "HSE06": 0.13, "PBEsol": 0.06}, "initial-state_part_in_r²SCAN_eV": 0.7, "final-state_part_in_r²SCAN_eV": -0.57}], "in_r²SCAN": {"bader_charge_without_and_with_the_hole_e": [0.48, -0.58], "species'_gain_of_bader_electrons_with_the_hole": 0.1, "correction_for_the_hole's_images_already_included_eV": 2.25}}, {"line": "C 1s", "atom": "C7", "which_is": "C in C5H14OSbSeSi, bonded to 3 H and C", "atoms_like_it_with_itself": 1, "bond_lengths_ang": {"H": [1.09, 1.09, 1.09], "C": [1.51]}, "height_over_the_clean_face's_outermost_heavy_atom_ang": 1.5, "doubt": "Its energy was slow to settle, probably as electrons drifted into a level that the hole pulls down. So every functional's value may include some or all of that transfer, and a measured line may be split, or lie higher. ", "binding_energy_eV": {"r²SCAN": 290.26, "HSE06": 290.26, "PBEsol": 290.26}, "shifts": [{"from": "free Sb(OEt)3's C bonded to 3 H and C", "eV": {"r²SCAN": -0.17, "HSE06": -0.17, "PBEsol": -0.2}, "initial-state_part_in_r²SCAN_eV": 0.52, "final-state_part_in_r²SCAN_eV": -0.69}], "in_r²SCAN": {"bader_charge_without_and_with_the_hole_e": [-0.02, -1.12], "species'_gain_of_bader_electrons_with_the_hole": 0.06, "correction_for_the_hole's_images_already_included_eV": 2.21}}, {"line": "O 1s", "atom": "O8", "which_is": "surface O bonded to Si, and to Sb of the species", "atoms_like_it_with_itself": 1, "bond_lengths_ang": {"Si": [1.6], "species Sb": [1.95]}, "height_over_the_clean_face's_outermost_heavy_atom_ang": -0.4, "doubt": "Its energy was slow to settle, probably as electrons drifted into a level that the hole pulls down. So every functional's value may include some or all of that transfer, and a measured line may be split, or lie higher. ", "binding_energy_eV": {"r²SCAN": 536.8, "HSE06": 536.76, "PBEsol": 536.84}, "shifts": [{"from": "the substrate's own line", "eV": {"r²SCAN": -1.17, "HSE06": -1.2, "PBEsol": -1.1}, "initial-state_part_in_r²SCAN_eV": -0.34, "final-state_part_in_r²SCAN_eV": -0.83}], "in_r²SCAN": {"bader_charge_without_and_with_the_hole_e": [-1.47, -0.86], "correction_for_the_hole's_images_already_included_eV": 2.13}}], "agreement_of_the_functionals": {"shifts_whose_sign_they_agree_on": 5, "shifts_whose_sign_they_disagree_on": 0, "other_shifts_within_0.1_eV_of_zero_in_one_or_more": 5, "their_mean_span": "0.07 eV, or 14% of the shifts' mean size"}, "clean_face's_top_atoms'_binding_energies_in_r²SCAN_eV": ["O bonded to H and Si, 0.3 Å deep: 538.52", "Si bonded to 4 O, 1.4 Å deep: 108.74", "O bonded to 2 Si, 1.3 Å deep: 538.13", "Si bonded to 4 O, 1.8 Å deep: 108.64", "O bonded to 2 Si, 1.9 Å deep: 538.04", "Si bonded to 4 O, 2.3 Å deep: 108.73", "O bonded to 2 Si, 2.9 Å deep: 537.98", "Si bonded to 4 O, 2.9 Å deep: 108.63"], "structure": {"about": "In Å, with z along the outward normal. The atoms with lines are numbered, and the rest of the species and the slab's nearest atoms follow.", "cell_ang": [[12.857, 0.0, 0.0], [-2.052, 12.692, 0.0], [0.0, 0.0, 24.0]], "atoms": ["Sb1 0.00 0.00 0.00", "Si2 -3.09 -1.53 1.26", "Se3 -2.20 0.60 1.13", "O4 0.53 1.90 -0.11", "C5 -2.48 -2.37 2.81", "C6 1.62 2.40 0.68", "C7 2.14 3.67 0.05", "O8 -0.74 0.11 -1.80", "H 2.49 3.49 -0.97", "H 1.36 4.43 0.00", "H 2.97 4.06 0.63", "H 2.42 1.64 0.72", "H 1.27 2.59 1.70", "C -2.63 -2.56 -0.23", "C -4.93 -1.25 1.32", "H -1.55 -2.74 -0.32", "H -2.97 -2.10 -1.16", "H -3.10 -3.54 -0.14", "H -1.40 -2.51 2.78", "H -2.72 -1.79 3.70", "H -2.94 -3.36 2.91", "H -5.28 -0.75 0.42", "H -5.46 -2.21 1.40", "H -5.21 -0.64 2.19", "Si -0.84 -0.61 -3.23", "H -0.48 2.97 -0.88", "O -0.26 0.43 -4.34", "O 2.81 0.22 -1.42", "O -4.85 -1.20 -2.75", "O -1.10 3.59 -1.34", "O 0.01 -1.99 -3.26", "O -2.35 -1.06 -3.59", "O -2.75 -6.07 -1.41", "O 1.71 1.83 -3.19", "O 4.29 2.00 -2.75", "O 0.56 5.20 -2.74", "O -1.12 -4.37 -2.75", "O -6.44 -2.95 -1.43", "O 3.08 5.38 -3.44", "Si 3.04 0.98 -2.84", "Si -3.82 -0.41 -3.73", "O -3.72 -4.49 -3.19", "H 3.01 -0.73 -1.42", "Si 0.52 1.84 -4.29", "H -6.17 -3.87 -1.36", "Si -2.40 -5.36 -2.84", "O -3.68 1.15 -3.32", "Si -0.72 4.20 -2.78"]}, "run_times": ["the ground state of a slab in VASP, in PBEsol and then r²SCAN and then HSE06, with its answer to a field (134 atoms): 5,354 s on 16 vCPUs (AMD EPYC).", "a core hole of a slab in VASP, in PBEsol and then r²SCAN and then HSE06, 8 runs (134 atoms): 1,401 to 2,590 s each on 16 vCPUs (AMD EPYC, Intel Xeon)."]}